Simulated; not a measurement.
{"formula": "Tl6SI4", "space_group": "P4/mnc", "property": "relaxed structure and ground state", "method": {"name": "optB86b-vdW", "program": "VASP 6.6.1", "in_general": "The crystal is relaxed with density functional theory in VASP, a plane-wave PAW code, using optB86b-vdW, a nonlocal van der Waals functional, with spin. DFT starts from a learned potential's guess (PET-MAD or PET-OMat) where that lies near the starting structure, and from the starting structure too where the guess goes far. A few collinear magnetic orders are tried wherever a moment survives, and the relaxation keeps the starting symmetry unless such an order lowers it. All this is at 0 K, for perfectly ordered crystals, without zero-point energy, spin–orbit coupling or a Hubbard U. VASP gives the energies, forces and stresses, and our own optimiser moves the atoms and the cell, with the stress corrected for the finite cutoff.", "caveats": ["Spin–orbit coupling, which is left out, may narrow this gap. In our tests on 202 insulators with thallium, pooled over methods from PBE and r²SCAN to hybrids and G₀W₀, it took 0.15 eV off the gap in the median, and up to 1.0."]}, "structure": {"cell": {"a": 9.162, "c": 9.639}, "sites": [["Tl", "4e", 0, 0, 0.3004], ["Tl", "8h", 0.1095, 0.3099, 0], ["S", "2a", 0, 0, 0], ["I", "8g", 0.1616, 0.6616, 0.25]], "relaxed_in": "optB86b-vdW", "starting_structure": "a measured one from the Crystallography Open Database", "before_relaxation": {"space_group": "P4/mnc", "cell": {"a": 9.176, "c": 9.588}, "sites": [["Tl", "4e", 0, 0, 0.2984], ["Tl", "8h", 0.1076, 0.3101, 0], ["S", "2a", 0, 0, 0], ["I", "8g", 0.1623, 0.6623, 0.25]]}}, "values": {"volume_Å3_per_atom": 36.78, "density_g_per_cm3": 7.25, "formation_energy_eV_per_atom": -0.576, "band_gap_eV": 1.51, "least_direct_gap_eV": 1.51, "magnetic_order": "none"}, "measured": ["Measured at an unlisted temperature: a = 9.176 Å and c = 9.588 Å (Nguyen et al., Chemistry of Materials, 2013; COD 4001792). The relaxed volume is 0.2% larger. In the measured cell, the relaxed fractional coordinates put every atom within 0.02 Å of its measured place."], "notes_on_the_results": {"notes": ["Relaxed Tl₆SI₄: space group P4/mnc, 22 atoms in the primitive cell, 36.78 Å³ per atom, 7.25 g/cm³", "Neighbours: Tl1 has 1 S at 2.90 Å and 4 I at 3.47 Å. Tl2 has 1 S at 3.01 Å, 6 I (4 at 3.47 and 2 at 4.05 Å) and 1 Tl at 4.02 Å. S has 6 Tl (2 at 2.90 and 4 at 3.01 Å). I has 8 Tl (6 at 3.47 and 2 at 4.05 Å). The shortest Tl–Tl distance is 3.85 Å.", "Formation energy: −0.576 eV per atom, from hcp Tl (space group P6_3/mmc), orthorhombic S₈ (space group Fddd) and solid I₂ (space group Cmce).", "Magnetism: no moments survive from a start with parallel spins.", "Band gap (optB86b-vdW): 1.51 eV, direct, at Γ. Spin–orbit coupling, which is left out, may narrow this gap. In our tests on 202 insulators with thallium, pooled over methods from PBE and r²SCAN to hybrids and G₀W₀, it took 0.15 eV off the gap in the median, and up to 1.0."]}, "run_times": {"this_calculation": ["VASP, optB86b-vdW single point (22 atoms, 8 k-points, spin-polarised, light settings): 4.9 min on 32 vCPUs (Intel Xeon).", "The learned potential PET-OMat, finite-difference Hessian to precondition DFT's relaxation, 2 runs (22 atoms): 11 to 12 s each on 4 vCPUs (AMD EPYC).", "VASP, optB86b-vdW relaxation, 2 runs (22 atoms): 7.3 min (8 k-points, 5 steps) and 7.9 min (36 k-points, 3 steps) on 32 vCPUs (AMD EPYC).", "VASP, optB86b-vdW single point with band energies (22 atoms, 3×3×3 k-mesh, bands at 57 k-points): 8.0 min on 32 vCPUs (AMD EPYC).", "Together these used 15 vCPU-hours."]}}